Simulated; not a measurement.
{"formula": "CuBr2", "space_group": "C2/m", "property": "effective masses", "method": {"name": "r²SCAN+rVV10 without spin–orbit coupling or phonons, as the bare bands' conductivity masses, averaged over each edge's carriers at 300 K", "program": "The DFT code and BoltzTraP2 26.3.1", "known_error": "We have no test on magnets, whose masses depend strongly on the functional."}, "notes": ["A carrier's mass is the harmonic mean over directions.", "The distance to the next band is the least at one k-point, among the states within 0.1 eV of the edge.", "The moments are held in their order, which a real crystal may have lost at 300 K. Another order, even of nearly the same energy, can halve or double a heavy mass.", "Values are capped at 50 mₑ. A heavier mass is only rough, and the interpolation's noise can make it far too light.", "The remaining notes are on the crystal's structure and ground state.", "A crystal with this formula and space group has been made, but this one began from another, predicted structure, and needn't have the same arrangement of atoms.", "r²SCAN binds monovalent Cu in halides too weakly against divalent Cu and the metal, by 0.3 to 0.5 eV for each Cu atom in our tests against measurement. So it makes the real CuCl, CuBr and CuI unstable, and halides with less Cu too stable.", "Without a U, the gap in r²SCAN+rVV10 of a compound with moments on an open d shell can be several times too narrow.", "r²SCAN+rVV10 can choose the wrong magnetic order, or give one to a crystal that really has none."], "caution": "Some of these results are doubtful; see the notes after them.", "values": {"electron_mass_mₑ": 1.3, "electron_masses_by_direction_mₑ": {"along b": 0.71, "along a": 1.2, "normal to the ab plane": 30}, "electron_density_of_states_mass_mₑ": 3.7, "effective_density_of_conduction_states_at_300_K_per_cm3": 1.8e+20, "distance_to_the_next_conduction_band_of_its_spin_eV": 0.01, "hole_mass_mₑ": 1.0, "hole_masses_by_direction_mₑ": {"along b": 0.35, "at 5° from the normal to the ab plane": 24, "at 5° from a": "over 50"}, "hole_density_of_states_mass_mₑ": 3.1, "effective_density_of_valence_states_at_300_K_per_cm3": 1.4e+20, "distance_to_the_next_valence_band_of_its_spin_eV": 0.03}, "structure": {"cell": {"a": 13.17, "b": 3.489, "c": 9.089, "beta": 132.52}, "sites": [["Cu", "4i", 0.2048, 0, 0.274], ["Br", "4i", 0.1881, 0, 0.7613], ["Br", "4i", 0.4221, 0, 0.7229]], "relaxed_in": "r²SCAN+rVV10", "starting_structure": "a calculated one from the Alexandria database"}, "ground_state": {"method": "r²SCAN+rVV10", "program": "dft", "energy_above_hull_meV_per_atom": 26, "magnetic_order": "antiferromagnetic"}, "notes_on_the_results": {"notes": ["Holes: 0.35 mₑ along b, 23.6 at 5° from the normal to the ab plane and 50 at 5° from a, with a harmonic mean of 1.01. Their density-of-states mass, with all bands and valleys, is 3.09 mₑ. At the edge's own wavevector, the next band of its spin lies 0.13 eV lower. Among the states within 0.1 eV of the edge, that vertical distance falls to about 0.03 eV.", "The gap of these bands, 0.32 eV, is well under HSE06's, 1.57, but HSE06 can overstate the gaps of such compounds, so either may be the nearer.", "The magnetic cell is twice as large as the crystal's primitive cell. That folds the bands, so the next band can be the same one, brought from another wavevector.", "The remaining notes are on the crystal's structure and ground state.", "The crystal lies 26 meV per atom above another structure of this formula, a measured one (COD 8101226) in space group C2/m too but with its atoms arranged differently."]}, "run_times": {"this_property": ["r²SCAN+rVV10 single point with band energies, 6 runs (12 atoms, 324 k-points, spin-polarised): from 29 s (bands at 56 k-points) to 94 s (bands at 278 k-points) on 16 vCPUs, summing to 6.0 min.", "BoltzTraP2, band interpolation and Boltzmann transport (12 atoms, 8 bands, 554 irreducible k-points): 7 s on 4 vCPUs (AMD EPYC).", "Together these used 96 vCPU-minutes."]}}